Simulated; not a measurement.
{"formula": "Y2FeRu3", "space_group": "R-3m", "property": "orbital make-up of the electronic states", "method": {"name": "r²SCAN, with Löwdin's projections of the states", "program": "our DFT code", "known_error": "In our tests on 61 crystals, our DFT code and VASP agreed within 0.05 eV on a centre and 1 point on a share nine times in ten, but another choice of orbitals often changes a share by 10 to 60% of itself, and typically moves a centre by 0.1 eV, or by 0.3 for an early metal's d and 0.7 for a metal's p."}, "notes": ["Our DFT code projects the states on free atoms' orbitals, made orthogonal by Löwdin's method, and our own script averages over energy, so counts and shares are approximate.", "A shell's centre is the mean energy of the middle 80% of its filled states, over all its element's atoms, and its marks are the means around their 10% and 90% points. Its count includes its share of the bonds, so a formally empty shell has one too.", "Energies are from the Fermi level, and states are counted down to −12 eV, or −17 for Y 4d. A shell may have gaps between its marks, so its centre is a mean and needn't be a level. Weight in a distant band can pull a mark far out, and the centre too.", "Densities of states are of both spins, and are converged to about 5%, except beside narrow peaks and in dips. Those at the Fermi level are averaged over about 0.1 eV, so beside a steep edge they take in its tail.", "The rest of the states lies in shells that aren't named, such as most elements' outer s, or in no orbital, as between the atoms. Most metals' empty p shells aren't projected on, so their neighbours' counts and shares take in part of that weight.", "The d shell of Y is wide enough to take in part of the neighbours' states, so its weight in the filled states and at the Fermi level can be too high.", "The remaining notes are on the crystal's structure and ground state.", "r²SCAN can give a metal moments that are too large, or that the real one lacks, and can choose the wrong order."], "structure": {"cell": {"a": 5.368, "c": 12.565}, "sites": [["Y", "6c", 0, 0, 0.3752], ["Fe", "3a", 0, 0, 0], ["Ru", "9d", 0.5, 0, 0.5]], "relaxed_in": "r²SCAN", "starting_structure": "a calculated one from the Alexandria database"}, "values": {"filled_shells": {"Y 4d": {"electrons_per_atom": 2.1, "centre_eV": -2.23, "lower_mark_eV": -4.2, "upper_mark_eV": -0.6}, "Fe 3d": {"electrons_per_atom": 6.6, "centre_eV": -2.99, "lower_mark_eV": -4.4, "upper_mark_eV": -0.8}, "Ru 4d": {"electrons_per_atom": 7.3, "centre_eV": -2.38, "lower_mark_eV": -4.2, "upper_mark_eV": -0.6}}, "states_at_the_fermi_level_per_eV_per_atom": 0.74, "mean_states_per_eV_per_atom_in_ranges_from_the_fermi_level": {"−1.5 to 0 eV": 1.07, "−0.3 to 0 eV": 0.77, "0 to 0.3 eV": 0.88, "0 to 1.5 eV": 0.89}, "shares_at_the_fermi_level_percent": {"Ru 4d": 61, "Y 4d": 15, "Fe 3d": 14, "the rest": 9}, "states_at_the_fermi_level_per_eV_per_atom_of_its_element": {"Y 4d": 0.34, "Fe 3d": 0.63, "Ru 4d": 0.92}}, "ground_state": {"method": "r²SCAN", "program": "our DFT code", "energy_above_hull_meV_per_atom": 0, "magnetic_order": "ferromagnetic"}, "notes_on_the_results": {"notes": ["Within 1.5 eV of the Fermi level the density of states, per eV and atom and averaged over about 0.1 eV, is highest (1.35) at −1.10 eV. Within 1.5 eV of the Fermi level it is lowest (0.68) at +1.10 eV."]}, "run_times": {"this_property": ["Our DFT code, r²SCAN single point with density of states (6 atoms, 8×8×8 k-mesh, 15×15×15 k-mesh for the density of states, spin-polarised): 33 s on 16 vCPUs (AMD EPYC)."]}}